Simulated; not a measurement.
{"formula": "Pd4CuSb", "space_group": "C2/m", "property": "Bader charges", "method": {"name": "r²SCAN, with Bader's analysis of the density", "program": "our DFT code", "known_error": "In our tests on over 100 crystals, our DFT code's and VASP's mean charges of an element differed by 0.01 e in the median, and by about 0.3 e at most, in perchlorates, where our DFT code's match a calculation with all the electrons."}, "notes": ["A Bader charge is not an oxidation state: in a salt it's usually smaller, and in an alloy it also counts how the atoms share the space.", "Our own script averages the atoms' charges, and gives any maximum of the density on a bond between two like atoms of a non-metal or metalloid to those atoms.", "Electrons between the atoms, as in an electride, count as an atom's unless the density has a maximum there.", "The values leave out spin–orbit coupling."], "values": {"mean_charges_e": {"Pd": -0.22, "Cu": 0.26, "Sb": 0.61}, "mean_basin_volumes_Å3": {"Pd": 15.8, "Cu": 11.6, "Sb": 16.9}}, "structure": {"cell": {"a": 8.966, "b": 3.827, "c": 5.644, "beta": 108.76}, "sites": [["Pd", "4i", 0.3329, 0, 0.1642], ["Pd", "4i", 0.3422, 0, 0.6761], ["Cu", "2a", 0, 0, 0], ["Sb", "2c", 0, 0, 0.5]], "relaxed_in": "r²SCAN", "starting_structure": "a calculated one from the Alexandria database"}, "ground_state": {"method": "r²SCAN", "program": "our DFT code", "energy_above_hull_meV_per_atom": 59, "magnetic_order": "none"}, "notes_on_the_results": {"notes": ["The remaining notes are on the crystal's structure and ground state.", "Another structure of this formula, one from Alexandria in space group C2/m too but with its atoms arranged differently, lies 27 meV per atom below the crystal."]}, "run_times": {"this_property": ["Our DFT code, r²SCAN single point with Bader charges (6 atoms, 972 k-points): 58 s on 4 vCPUs (Intel Xeon)."]}}